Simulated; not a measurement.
{"formula": "SrF3", "space_group": "P2_1/m", "property": "band gap and magnetic moments under pressure", "method": {"name": "r²SCAN, from cells of slightly less and more volume with the shape and atoms relaxed, at 0 K", "program": "dft", "known_error": "In our tests of r²SCAN on nine mostly stiff crystals without moments, the gap's dE/d ln V was on average 1.0 eV from the measured one and its dE/dP 7 meV per GPa, though a soft crystal's error per GPa can be many times that, and those tests say nothing of a magnet's slopes."}, "notes": ["The remaining notes are on the crystal's structure and ground state.", "Where the moments lie on non-metals, the gap in r²SCAN can be far narrower than a hybrid functional's.", "r²SCAN can choose the wrong magnetic order, or give one to a crystal that really has none."], "caution": "Some of these results are doubtful; see the notes after them.", "structure": {"cell": {"a": 4.307, "b": 4.158, "c": 6.255, "beta": 94.63}, "sites": [["Sr", "2e", 0.2259, 0.25, 0.2834], ["F", "2e", 0.0874, 0.25, 0.8717], ["F", "2e", 0.5362, 0.25, 0.8744], ["F", "2e", 0.747, 0.25, 0.4673]], "relaxed_in": "r²SCAN", "starting_structure": "a calculated one from the Materials Project"}, "values": {"gap_slope_with_pressure_meV_per_GPa": -12.3, "gap_slope_with_log_volume_eV": 0.8, "least_direct_gap_slope_with_log_volume_eV": 0.35, "log_moment_slope_with_log_volume": 0.32, "hydrostatic_bulk_modulus_GPa": 64.7}, "ground_state": {"method": "r²SCAN", "program": "dft", "energy_above_hull_meV_per_atom": 48, "band_gap_eV": 2.02, "magnetic_order": "antiferromagnetic"}, "notes_on_the_results": {"notes": ["With 2% less and more volume (steps of 0.02 in ln V), and the shape and atoms relaxed, in the same magnetic order, the pressure changes by +1.36 and −1.23 GPa, which is a bulk modulus of 64.7 GPa. Each 1% of volume changes a by 0.25%, b by 0.14% and c by 0.64%, and the angles too.", "The r²SCAN gap changes by −16 meV when squeezed and by +16 meV when stretched, so dE/d ln V is 0.80 eV and dE/dP is −12.3 meV per GPa.", "The least direct gap changes by −7 meV when squeezed and by +7 meV when stretched, so its dE/d ln V is 0.35 eV and its dE/dP is −5.4 meV per GPa.", "The integral of the spin density's size, which is 0.24 μB per atom, changes by −0.63% when squeezed and by +0.67% when stretched, so d ln m/d ln V is 0.32.", "A slope of under 1 eV in the volume is within the method's error, so even its sign is unsure.", "The remaining notes are on the crystal's structure and ground state.", "Learned potentials relaxed some other structures of this formula and put them higher, and DFT didn't calculate them, so one may still be lower."]}, "run_times": {"this_property": ["r²SCAN relaxation in a fixed cell, 9 runs (16 atoms, 180 k-points, spin-polarised): from 11 s (1 step) to 28 s (5 steps) on 16 vCPUs (AMD EPYC), summing to 2.5 min.", "r²SCAN single point with band energies, 3 runs (16 atoms, 180 k-points, spin-polarised): from 15 s to 21 s (both of those: bands at 68 k-points) on 16 vCPUs (AMD EPYC), summing to 55 s.", "Together these used 55 vCPU-minutes."]}}